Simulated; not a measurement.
{"formula": "Cu10Te4S13", "space_group": "Cm", "property": "point defect", "of": {"defect": "Cl on S's site", "site": ["S", "4b", 0.3693, 0.3747, 0.5203]}, "method": {"name": "DD-RSH-CAM supercell at one k-point, with the atoms held where r²SCAN left them after a search in PBEsol, and corrected for its size", "program": "VASP 6.6.1, with our DFT code for the band gap and the permittivities, and pydefect 0.10.1 for the correction", "known_error": "Seventeen donors' levels were 0.19 eV from measured ones on average, but the six deeper than 0.1 eV were 0.4 off and the worst 1.7."}, "notes": ["Only the nearest neighbours are listed, so longer bonds may be left out.", "The remaining notes are on the crystal's structure and ground state.", "r²SCAN puts Cu's and Ag's filled d levels too high, so such a compound's gap is typically 0.6 to 1.1 eV too narrow, and can close."], "caution": "Some of these results are doubtful; see the notes after them.", "values": {"host_band_gap_eV": 1.48, "stable_charges": [0, -1], "further_charges_may_be_stable": true, "transition_levels": [{"charges": "0/-1", "above_valence_band_eV": 1.07, "below_conduction_band_eV": 0.41}]}, "structure": {"cell": {"a": 10.142, "b": 14.619, "c": 8.914, "beta": 124.49}, "sites": [["Cu", "2a", 0, 0, 0], ["Cu", "2a", 0.4311, 0, 0.9897], ["Cu", "4b", 0.0952, 0.3742, 0.7456], ["Cu", "4b", 0.2147, 0.2545, 0.4976], ["Cu", "4b", 0.3305, 0.1098, 0.2265], ["Cu", "4b", 0.3356, 0.3747, 0.2451], ["Te", "2a", 0.2112, 0, 0.5283], ["Te", "2a", 0.6991, 0, 0.4696], ["Te", "4b", 0.4698, 0.2646, 0.9831], ["S", "2a", 0.2286, 0, 0.02], ["S", "2a", 0.7419, 0, 0.7711], ["S", "2a", 0.9631, 0, 0.2229], ["S", "4b", 0.0781, 0.3867, 0.9921], ["S", "4b", 0.1995, 0.2363, 0.7438], ["S", "4b", 0.3419, 0.1263, 0.4807], ["S", "4b", 0.3693, 0.3747, 0.5203], ["S", "4b", 0.453, 0.2401, 0.2453]], "relaxed_in": "r²SCAN", "starting_structure": "a calculated one from the Open Quantum Materials Database"}, "ground_state": {"method": "r²SCAN", "program": "our DFT code", "energy_above_hull_meV_per_atom": 19, "magnetic_order": "none"}, "notes_on_the_results": {"notes": ["Charges from +1 to −1 were calculated, in a supercell of 54 atoms whose images lie 10.1 Å apart. There, at one mean-value k-point, away from Γ, VASP relaxed 13 defect structures with PBEsol, and then, with r²SCAN, the best at each charge that the defect held. A relaxation stops, often at its first step in the second functional, once it is predicted to gain under 4 meV more in the first or 8 meV in the second, and that gain is counted. One that runs out of steps may have up to 50 meV left. The size correction (after Kumagai and Oba) uses a static permittivity of 12.5 to 13.7 by axis. Of three sites it is on the one that is lowest at a charge of +1, by 0.11 and 0.39 eV in PBEsol. Its other charges were started only there, and on another site its levels may differ. Of the eight sites that S has, only three were calculated.", "VASP then ran DD-RSH-CAM on two of the defect's structures and on the perfect cell, with the atoms held. Those are the states that were stable in r²SCAN or might become so, and the hybrid hasn't tested any other charge. The valence-band top is the perfect cell's highest level, moved by r²SCAN's step from its k-point to the true top, and the gap of 1.5 eV is DD-RSH-CAM's by our DFT code. These values leave out spin–orbit coupling, which narrows the ground state's gap by 0.02 eV. DD-RSH-CAM's share of exact exchange falls from 100% at short range to 8% at long range, which is the inverse of the crystal's electronic permittivity, and is half way between at 0.4 Å. In our tests DD-RSH-CAM gives Cu₂O its measured gap, but makes those of CuCl, CuBr and CuI 0.5 to 0.8 eV too wide.", "As the Fermi level rises through the gap, the defect's charge goes from 0 to −1. (0/−1) lies 1.07 eV above the valence-band top and 0.41 eV below the conduction-band bottom. No positive state was found to be stable in the gap.", "Counting from the valence-band top, the study from r²SCAN's energies, in HSE06's gap of 1.2 eV, has (0/−1) at 0.98 eV. That puts (0/−1) 0.27 eV below HSE06's conduction-band bottom.", "At a charge of 0, with one unpaired electron and 47% of the atoms' spin on one Te, it has 2 Cu at 2.35 Å, where S had 2 Cu at 2.28 Å and 1 Te at 2.38 Å (of which 1 Te is now 3.10 Å away), and lies 0.3 Å off the site. At a charge of −1, it has 2 Cu at 2.34 Å, where S had 2 Cu at 2.28 Å and 1 Te at 2.38 Å (of which 1 Te is now 3.27 Å away), and lies 0.4 Å off the site.", "At a charge of 0, DD-RSH-CAM leaves a force of 0.8 eV/Å, net of any in the perfect cell, on an atom, so that state might gain up to some tenths of an eV by relaxing.", "The study in r²SCAN has this doubt. The charge +1 would be stable if its energy weren't taken to move with the valence-band top from r²SCAN to HSE06. In our runs HSE06 gave about two thirds of such defects a positive charge, so any level near that band may be wrong, and +1 may be stable."]}, "run_times": {"this_property": ["Our DFT code, r²SCAN DFPT permittivity and Born charges with their ground state (27 atoms, 45 k-points, 135-point k-mesh for the density and further k-points of its own for the field's response): 7.8 min on 16 vCPUs (AMD EPYC).", "Our DFT code, RPA@r²SCAN dielectric matrix at one q-point with its ground state (27 atoms, 1 k-point, 2,272 empty bands, 100 eV screening cutoff): 2.4 min on 16 vCPUs (Intel Xeon).", "Our DFT code, DD-RSH-CAM single point (27 atoms, 3×3×3 k-mesh): 7.6 min on 32 vCPUs (Intel Xeon).", "Our DFT code, DD-RSH-CAM's screened stand-in single point with band energies (27 atoms, 3×3×3 k-mesh, bands at 5 k-points): 7.3 min on 32 vCPUs (Intel Xeon).", "Our DFT code, HSE06 single point with band energies (27 atoms, 3×3×3 k-mesh, bands at 5 k-points): 6.3 min on 32 vCPUs (AMD EPYC).", "Our DFT code, r²SCAN single point with band energies (27 atoms, 32 k-points, bands at 4 k-points): 13 s on 16 vCPUs (AMD EPYC).", "Our DFT code, r²SCAN DFPT Γ-point phonons, permittivity and Born charges with their ground state (27 atoms, 45 k-points, 135-point k-mesh for the density and further k-points of its own for the field's response): 14 min on 16 vCPUs (AMD EPYC).", "pydefect, finite-size charge corrections, 13 runs: 2 to 3 s each on 4 vCPUs (AMD EPYC), summing to 27 s.", "Its runs, timed or not, include those on the perfect crystal, and the semilocal search for the defect's structures."]}}